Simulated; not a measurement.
{"material": "amorphous In₄₀Ga₃₂Zn₂₈ oxide", "nominal_atomic_percent": {"Ga": 13.56, "In": 16.95, "O": 57.63, "Zn": 11.86}, "how_its_cells_were_made": "The learned potential PET-MAD-S 1.6 cooled 6 melts of about 98 atoms (starting temperature 3000 to 3400 K) at 67 to 75 K/ps, with its pressure corrected to DFT's, to 45% of their starting temperature, and then to 300 K in a few ps. VASP, in r²SCAN+rVV10 without spin, then relaxed each glass's atoms and volume at 0 K. Springs kept the hot anions from pairing. So fast a quench leaves more disorder than a real glass has, and the composition may really crystallise or unmix.", "cell": "Number 5 of 6. One cell's values scatter about the glass's.", "atoms_in_the_cell": {"Ga": 14, "In": 16, "O": 57, "Zn": 12}, "structure": {"method": "A learned potential's quench, last relaxed in r²SCAN+rVV10 by our DFT code.", "cubic_cell_side_angstrom": 10.669, "positions_angstrom": {"Ga": [[0.58, 8.79, 4.08], [0.97, 10.66, 8.77], [2.35, 9.31, 6.26], [8.29, 6.52, 0.71], [3.91, 5.2, 1.53], [1.48, 2.99, 2.31], [4.38, 6.53, 3.89], [8.9, 6.33, 6.12], [4.68, 4.33, 9.13], [2.21, 0.04, 2.42], [9.87, 1.63, 7.16], [1.81, 1.62, 4.96], [6.91, 1.87, 8.56], [6.98, 1.61, 5.33]], "In": [[0.2, 7.9, 1.06], [8.64, 9.26, 6.26], [9.51, 3.42, 4.72], [3.87, 6.47, 6.71], [4.43, 0.36, 10.56], [8.86, 4.5, 9.13], [5.72, 9.55, 7.66], [5.14, 9.84, 4.59], [1.98, 2.34, 10.2], [9.36, 1.49, 0.36], [1.57, 3.78, 7.35], [3.59, 7.45, 9.82], [8.27, 7.88, 3.27], [8.88, 9.52, 9.48], [1.11, 5.85, 4.3], [0.62, 7.21, 8.2]], "O": [[2.4, 4.09, 1.0], [6.52, 9.19, 3.02], [7.96, 5.77, 2.43], [10.05, 5.78, 0.62], [5.39, 0.65, 8.68], [2.89, 5.69, 3.17], [5.79, 1.18, 3.98], [2.77, 0.6, 9.23], [0.36, 2.68, 0.77], [6.8, 10.31, 5.96], [10.15, 7.93, 9.71], [8.62, 2.67, 8.08], [4.0, 10.15, 6.43], [0.16, 4.06, 3.17], [1.96, 7.02, 0.35], [5.24, 3.9, 2.04], [0.91, 1.32, 3.21], [5.2, 5.13, 7.58], [0.97, 9.4, 2.34], [9.81, 10.5, 7.6], [9.97, 7.67, 6.73], [10.63, 10.56, 10.34], [9.51, 9.47, 4.31], [1.67, 9.14, 7.96], [2.9, 2.69, 3.62], [1.74, 7.86, 5.22], [7.48, 5.92, 9.91], [6.21, 2.36, 6.83], [5.18, 5.05, 4.79], [6.05, 3.2, 9.55], [7.45, 3.56, 4.63], [3.76, 9.9, 2.99], [2.91, 1.26, 1.22], [2.42, 5.05, 5.87], [0.68, 1.89, 8.4], [4.52, 7.78, 5.18], [7.55, 8.61, 8.12], [3.12, 3.39, 8.79], [5.73, 1.3, 1.2], [7.84, 0.66, 9.79], [8.64, 8.28, 1.2], [10.53, 7.21, 3.23], [3.03, 2.33, 6.22], [8.87, 1.42, 5.37], [4.42, 5.59, 10.43], [5.06, 6.7, 2.21], [8.63, 1.14, 2.26], [4.58, 9.0, 0.09], [1.45, 10.47, 5.16], [0.28, 4.91, 8.73], [2.51, 6.46, 8.27], [8.41, 3.44, 0.4], [4.96, 7.72, 8.16], [10.17, 5.18, 5.54], [7.9, 5.39, 7.33], [7.74, 7.42, 5.21], [0.41, 2.57, 5.9]], "Zn": [[4.55, 2.08, 2.64], [1.17, 5.28, 10.57], [3.73, 3.79, 5.01], [6.55, 4.72, 3.29], [9.78, 0.58, 3.64], [3.86, 1.32, 7.59], [6.52, 3.11, 0.74], [9.51, 4.34, 1.77], [6.5, 4.29, 6.36], [6.7, 6.72, 8.34], [4.98, 8.61, 1.9], [6.92, 0.33, 2.39]]}}, "density": {"method": "The volume that VASP's r²SCAN+rVV10 gave after the learned potential's quench.", "known_error": "It was 4% from the measured density (root mean square) in 45 oxide glasses and dense films.", "g_per_cm3": 6.17}, "thermal_conductivity": {"method": "Calculated by the harmonic theory of Allen and Feldman, in r²SCAN+rVV10 without spin, by our plane-wave PAW DFT code. That relaxed the cell's atoms again at its volume, to 0.003 eV/Å, and found its force constants by perturbation theory, at 500 eV and Γ. They were interpolated to 4×4×4 wavevectors, with the long-ranged forces of the Born charges. A mode's diffusivity sums its couplings to the others by the heat flux, and we gave that sum's delta function a Gaussian's standard deviation of 1 meV, which is four spacings of the lower half of the modes. The modes have Bose–Einstein statistics, and the structure is frozen at every temperature. Anharmonicity, the long free paths of sound waves, any electrons' heat and a film's interfaces are left out.", "known_error": "It usually reads low, and it failed its check on films. For about 55 bulk oxide glasses at room temperature, it gave a median 0.8 of the measured value, and 0.65 to 1.1 for eight in ten. About a quarter of those were measured as diffusivities, which we multiplied by our own heat capacities. For 19 oxide and nitride films the median was 0.8 too, but that range was 0.5 to 1.6, and it predicted the changes between one laboratory's films no better than assuming none. In–Zn and In–Ga–Zn oxides read 0.45 to 0.75, and no oxide of Hf or Zr could be checked. Other temperatures are nearly unchecked, and the cold values can be much lower still, as Si₃N₄'s was at 100 K.", "at_300_k_w_per_m_k": 0.809, "along_x_y_and_z_at_300_k_w_per_m_k": [0.832, 0.777, 0.819], "by_temperature_w_per_m_k": {"100 K": 0.46, "150 K": 0.602, "200 K": 0.698, "250 K": 0.764, "300 K": 0.809, "400 K": 0.864, "500 K": 0.893, "600 K": 0.91}}, "dielectric_response": {"method": "Perturbation theory in r²SCAN+rVV10 by our DFT code, on a shifted 2×2×2 mesh, with the ions' part from the harmonic modes at Γ. One soft mode can dominate that part in a cell.", "known_error": "These weren't themselves checked against measurements. In 356 oxide cells both constants were a median 2% above those of a method in VASP, whose static constant erred by about 25% against measured oxides. That one was 1.6 to 1.8 times too high for five of nine films with much La or Zr, and only 0.4 to 0.6 of the four highest measured constants, those of Nb₂O₅, SrTa₂O₆, LaLuO₃ and a bismuth borate.", "electronic_dielectric_constant": 4.16, "static_dielectric_constant": 14.4, "mean_born_charges_e": {"Ga": 2.92, "In": 3.24, "O": -2.08, "Zn": 2.17}}, "run_times": ["r²SCAN+rVV10 relaxation, perturbation theory with a field and Allen–Feldman sums in our DFT code (99 atoms): 577 s on 16 vCPUs (AMD EPYC)."]}